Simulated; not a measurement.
{"formula": "LuPd2Si2", "space_group": "I4/mmm", "property": "electric field gradients and quadrupole couplings", "method": {"name": "r²SCAN", "program": "our DFT code", "known_error": "In our tests on 74 crystals, 83 quadrupole couplings of various elements lay typically 10% from the measured ones, and within 25% four times in five, though small ones can be far off."}, "notes": ["The gradients are for atoms at rest. Vzz is the tensor's principal value of largest size. A coupling is the size of eQVzz/h, for the isotope's tabulated quadrupole moment Q (Stone, IAEA, INDC(NDS)-0833, 2021).", "Spin–orbit coupling is left out, which can move the gradients at and beside Lu. In our tests it moved some heavy elements' by next to nothing, and Bi's in Bi₂Se₃ by over half.", "The gradient at Pd is what is left of large parts that cancel. In our repeats of gradients over 0.3 × 10²¹ V/m² that passed our other checks, our DFT code's and VASP's sizes differed by over a quarter at 3 of 36 sites of Pd and 12 of 55 of Pt."], "caution": "Some of these results are doubtful; see the notes after them.", "structure": {"cell": {"a": 4.077, "c": 9.932}, "sites": [["Lu", "2a", 0, 0, 0], ["Pd", "4d", 0, 0.5, 0.25], ["Si", "4e", 0, 0, 0.385]], "relaxed_in": "r²SCAN", "starting_structure": "a calculated one from the Materials Project"}, "values": {"sites": {"Lu": {"Vzz_1e21_V_per_m2": 0.23, "asymmetry": 0.0, "Vzz_axis": "along c", "isotope": "175Lu", "quadrupole_coupling_size_MHz": 19.2, "highest_NQR_line_MHz": 4.11}, "Pd": {"Vzz_1e21_V_per_m2": 1.24, "asymmetry": 0.0, "isotope": "105Pd", "quadrupole_coupling_size_MHz": 19.9, "highest_NQR_line_MHz": 5.96}, "Si": {"Vzz_1e21_V_per_m2": 0.07, "asymmetry": 0.0}}}, "ground_state": {"method": "r²SCAN", "program": "our DFT code", "energy_above_hull_meV_per_atom": 0, "magnetic_order": "none"}, "notes_on_the_results": {"notes": ["At Pd and Si, a coarser mesh of k-points may change the gradient by up to a quarter, or by 0.04 × 10²¹ V/m² where it is small."]}, "run_times": {"this_property": ["Our DFT code, r²SCAN single point with electric field gradients, 2 runs (5 atoms): 20 s (2,304 k-points) and 23 s (4,800 k-points) on 4 vCPUs (AMD EPYC)."]}}